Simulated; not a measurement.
{"formula": "Ti2Fe3Sn2", "space_group": "R3m", "property": "band gap", "method": {"name": "HSE06, without phonons or spin–orbit coupling", "program": "dft", "known_error": "In our tests HSE06 closed several narrow gaps, of up to 0.3 eV, and an optical one of 0.75 eV. A zero can also be false where the real crystal has a lower symmetry."}, "notes": ["The remaining notes are on the crystal's structure and ground state.", "r²SCAN puts the magnetic metals Cr, Fe and Co too low in energy beside many of their compounds, so one that has been made can seem unstable, most of all where that element is among its competing phases.", "r²SCAN can give a metal moments that are too large, or that the real one lacks, and can choose the wrong order."], "values": {"band_gap_eV": 0.0}, "structure": {"cell": {"a": 4.34, "c": 21.06}, "sites": [["Ti", "3a", 0, 0, 0], ["Ti", "3a", 0, 0, 0.4959], ["Fe", "3a", 0, 0, 0.1301], ["Fe", "3a", 0, 0, 0.6226], ["Fe", "3a", 0, 0, 0.872], ["Sn", "3a", 0, 0, 0.2549], ["Sn", "3a", 0, 0, 0.7453]], "relaxed_in": "r²SCAN", "starting_structure": "a calculated one from the Open Quantum Materials Database"}, "ground_state": {"method": "r²SCAN", "program": "dft", "energy_above_hull_meV_per_atom": 85, "band_gap_eV": 0.0, "band_gap_with_spin_orbit_eV": 0.0, "magnetic_order": "antiferromagnetic"}, "run_times": {"this_property": ["HSE06 single point with band energies (14 atoms, 100 k-points, bands at 8 k-points, spin-polarised): 2.1 min on 16 vCPUs (AMD EPYC).", "HSE06 single point (14 atoms, 100 k-points, spin-polarised): 60 s on 16 vCPUs (AMD EPYC).", "Together these used 49 vCPU-minutes."]}}